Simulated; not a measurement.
{"series": "Ions by the loss of X from MoX2, in the gas", "what_changes": "the ligand X", "about": "These values are gathered from the members' own records, and the series may have further members that aren't given here. A pair of members is compared in the methods that have both. The methods disagree on it if two put it in opposite orders, each by more than any stated margin, and it's otherwise too close to tell if one is within that margin. Signs are counted likewise. A percentage is null where the mean size is within the margin. Agreement between methods doesn't show that they're right.", "quantities": [{"quantity": "the threshold at 0 K of dissociative attachment, with the electron on what is lost, in eV", "methods_and_checks": ["A threshold is the least energy that an electron has to bring for the parts at rest, with no barrier or resonance calculated, and a negative one means that the step gives out energy. Single points in PySCF, in a triple-zeta basis with diffuse functions (quadruple zeta for CCSD(T)), on ωB97X-D3(BJ) structures, with a shared spin–orbit shift and, unless the value is vertical, zero-point energy. A member may never have been made. Each ion has the lowest form that any start reached. Other isomers weren't searched for, and may lie lower. Thresholds of attachment aren't checked against measurements."], "members": [{"member": "e⁻ + MoCp2 → MoCp + Cp⁻ (X = Cp)", "ωB97M-V": 3.65, "PBE0-D3(BJ)": 3.58, "r²SCAN-D4": 3.45, "B2GP-PLYP-D3(BJ)": 3.86}, {"member": "e⁻ + Mo(MeCp)2 → Mo(MeCp) + MeCp⁻ (X = MeCp, methylcyclopentadienyl)", "ωB97M-V": 3.9, "PBE0-D3(BJ)": 3.81, "r²SCAN-D4": 3.65, "B2GP-PLYP-D3(BJ)": 4.12}, {"member": "e⁻ + Mo(EtCp)2 → Mo(EtCp) + EtCp⁻ (X = EtCp, ethylcyclopentadienyl)", "ωB97M-V": 3.89, "PBE0-D3(BJ)": 3.78, "r²SCAN-D4": 3.6, "B2GP-PLYP-D3(BJ)": 4.09}, {"member": "e⁻ + Mo(iPrCp)2 → Mo(iPrCp) + iPrCp⁻ (X = iPrCp, isopropylcyclopentadienyl)", "ωB97M-V": 3.88, "PBE0-D3(BJ)": 3.77, "r²SCAN-D4": 3.58, "B2GP-PLYP-D3(BJ)": 4.08}, {"member": "e⁻ + Mo(allyl)2 → Mo(allyl) + allyl⁻ (X = allyl, allyl)", "note": "The quintet of Mo(allyl)2 lies too close to its triplet to be sure of its spin.", "ωB97M-V": 2.67, "PBE0-D3(BJ)": 2.72, "r²SCAN-D4": 2.7, "B2GP-PLYP-D3(BJ)": 2.87, "CCSD(T)": 2.81}, {"member": "e⁻ + MoH2 → MoH + H⁻ (X = H)", "ωB97M-V": 1.68, "PBE0-D3(BJ)": 1.72, "r²SCAN-D4": 1.69, "B2GP-PLYP-D3(BJ)": 1.84, "CCSD(T)": 1.66}, {"member": "e⁻ + MoMe2 → MoMe + CH3⁻ (X = Me)", "ωB97M-V": 2.3, "PBE0-D3(BJ)": 2.36, "r²SCAN-D4": 2.33, "B2GP-PLYP-D3(BJ)": 2.37, "CCSD(T)": 2.25}, {"member": "e⁻ + MoF2 → MoF + F⁻ (X = F)", "ωB97M-V": 1.92, "PBE0-D3(BJ)": 1.9, "r²SCAN-D4": 1.96, "B2GP-PLYP-D3(BJ)": 1.92, "CCSD(T)": 1.91}, {"member": "e⁻ + MoCl2 → MoCl + Cl⁻ (X = Cl)", "ωB97M-V": 0.35, "PBE0-D3(BJ)": 0.38, "r²SCAN-D4": 0.39, "B2GP-PLYP-D3(BJ)": 0.44, "CCSD(T)": 0.39}, {"member": "e⁻ + MoBr2 → MoBr + Br⁻ (X = Br)", "ωB97M-V": -0.01, "PBE0-D3(BJ)": 0.02, "r²SCAN-D4": 0.04, "B2GP-PLYP-D3(BJ)": 0.12, "CCSD(T)": 0.02}, {"member": "e⁻ + MoI2 → MoI + I⁻ (X = I)", "ωB97M-V": -0.47, "PBE0-D3(BJ)": -0.39, "r²SCAN-D4": -0.38, "B2GP-PLYP-D3(BJ)": -0.25, "CCSD(T)": -0.4}, {"member": "e⁻ + Mo(NH2)2 → Mo(NH2) + NH2⁻ (X = NH2, amido)", "note": "Mo(NH2) keeps 1 imaginary mode, of up to 197i cm⁻¹, which pushing the atoms that way didn't remove.", "ωB97M-V": 2.93, "PBE0-D3(BJ)": 2.99, "r²SCAN-D4": 2.95, "B2GP-PLYP-D3(BJ)": 3.02, "CCSD(T)": 2.97}, {"member": "e⁻ + Mo(NMe2)2 → Mo(NMe2) + NMe2⁻ (X = NMe2, dimethylamido)", "ωB97M-V": 2.65, "PBE0-D3(BJ)": 2.69, "r²SCAN-D4": 2.62, "B2GP-PLYP-D3(BJ)": 2.86, "CCSD(T)": 2.85}, {"member": "e⁻ + Mo(OH)2 → Mo(OH) + OH⁻ (X = OH, hydroxo)", "ωB97M-V": 2.56, "PBE0-D3(BJ)": 2.58, "r²SCAN-D4": 2.58, "B2GP-PLYP-D3(BJ)": 2.6, "CCSD(T)": 2.55}, {"member": "e⁻ + Mo(O2CH)2 → Mo(O2CH) + O2CH⁻ (X = O2CH, formato)", "ωB97M-V": 2.0, "PBE0-D3(BJ)": 1.92, "r²SCAN-D4": 1.9, "B2GP-PLYP-D3(BJ)": 2.06, "CCSD(T)": 2.1}, {"member": "e⁻ + Mo(OAc)2 → Mo(OAc) + OAc⁻ (X = OAc, acetato)", "ωB97M-V": 2.3, "PBE0-D3(BJ)": 2.26, "r²SCAN-D4": 2.23, "B2GP-PLYP-D3(BJ)": 2.37}, {"member": "e⁻ + Mo(acac)2 → Mo(acac) + acac⁻ (X = acac, acetylacetonato)", "note": "The methods disagree on the spin of Mo(acac): the quartet is lower in PBE0-D3(BJ) and r²SCAN-D4, by up to 0.12 eV. The relaxed Mo(acac) is taken as the sextet in every method.", "ωB97M-V": 2.77, "PBE0-D3(BJ)": 2.77, "r²SCAN-D4": 2.72, "B2GP-PLYP-D3(BJ)": 2.95}, {"member": "e⁻ + Mo(Me-amd)2 → Mo(Me-amd) + Me-amd⁻ (X = Me-amd, N,N'-dimethylacetamidinato)", "ωB97M-V": 3.13, "PBE0-D3(BJ)": 3.16, "r²SCAN-D4": 2.96, "B2GP-PLYP-D3(BJ)": 3.3}, {"member": "e⁻ + Mo(dmae)2 → Mo(dmae) + dmae⁻ (X = dmae, 2-dimethylaminoethoxo)", "note": "The triplet of Mo(dmae)2 lies too close to its quintet to be sure of its spin.", "ωB97M-V": 3.42, "PBE0-D3(BJ)": 3.3, "r²SCAN-D4": 3.12, "B2GP-PLYP-D3(BJ)": 3.58}], "agreement": {"margin": 0.05, "all methods": {"on_each_member's_sign": {"agree": 18, "disagree": 0, "too_close_to_tell": 1}, "on_each_pair's_order": {"agree": 162, "disagree": 1, "too_close_to_tell": 8}}, "PBE0-D3(BJ) against ωB97M-V": {"on_each_member's_sign": {"agree": 18, "disagree": 0, "too_close_to_tell": 1}, "on_each_pair's_order": {"agree": 164, "disagree": 0, "too_close_to_tell": 7}, "mean_difference": -0.0105, "mean_absolute_difference_as_percent_of_the_mean_size": 2.3, "mean_absolute_difference_in_changes_between_members_as_percent_of_their_mean_size": 5.4}, "r²SCAN-D4 against ωB97M-V": {"on_each_member's_sign": {"agree": 18, "disagree": 0, "too_close_to_tell": 1}, "on_each_pair's_order": {"agree": 162, "disagree": 1, "too_close_to_tell": 8}, "mean_difference": -0.0753, "mean_absolute_difference_as_percent_of_the_mean_size": 4.5, "mean_absolute_difference_in_changes_between_members_as_percent_of_their_mean_size": 10.6}, "B2GP-PLYP-D3(BJ) against ωB97M-V": {"on_each_member's_sign": {"agree": 18, "disagree": 0, "too_close_to_tell": 1}, "on_each_pair's_order": {"agree": 166, "disagree": 0, "too_close_to_tell": 5}, "mean_difference": 0.141, "mean_absolute_difference_as_percent_of_the_mean_size": 5.8, "mean_absolute_difference_in_changes_between_members_as_percent_of_their_mean_size": 5.6}, "CCSD(T) against ωB97M-V": {"on_each_member's_sign": {"agree": 10, "disagree": 0, "too_close_to_tell": 1}, "on_each_pair's_order": {"agree": 54, "disagree": 0, "too_close_to_tell": 1}, "mean_difference": 0.0482, "mean_absolute_difference_as_percent_of_the_mean_size": 3.6, "mean_absolute_difference_in_changes_between_members_as_percent_of_their_mean_size": 6.5}}}, {"quantity": "the threshold at 0 K of dissociative ionisation, in eV", "methods_and_checks": ["A threshold is the least energy that an electron has to bring for the parts at rest, with no barrier or resonance calculated, and a negative one means that the step gives out energy. Single points in PySCF, in a triple-zeta basis with diffuse functions (quadruple zeta for CCSD(T)), on ωB97X-D3(BJ) structures, with a shared spin–orbit shift and, unless the value is vertical, zero-point energy. A member may never have been made. Each ion has the lowest form that any start reached. Other isomers weren't searched for, and may lie lower. The check that follows covers only the members that are marked as within it. On 16 measured thresholds of dissociative ionisation (of halomethanes, three hydrides and three carbonyls), ωB97M-V is off by a mean of 0.25 eV (2.1%), which passes the limit of 3% that was set beforehand, as do its trends."], "members": [{"member": "e⁻ + MoCp2 → MoCp⁺ + Cp + 2 e⁻ (X = Cp)", "ωB97M-V": 11.18, "PBE0-D3(BJ)": 11.1, "r²SCAN-D4": 11.06, "B2GP-PLYP-D3(BJ)": 11.33}, {"member": "e⁻ + Mo(MeCp)2 → Mo(MeCp)⁺ + MeCp + 2 e⁻ (X = MeCp, methylcyclopentadienyl)", "ωB97M-V": 11.04, "PBE0-D3(BJ)": 10.93, "r²SCAN-D4": 10.86, "B2GP-PLYP-D3(BJ)": 11.19}, {"member": "e⁻ + Mo(EtCp)2 → Mo(EtCp)⁺ (rearranged) + EtCp + 2 e⁻ (X = EtCp, ethylcyclopentadienyl)", "note": "Mo(EtCp)⁺ has 1 new Mo–C contact at a bonding distance (2.55 Å). So this value isn't comparable with an intact ion's.", "ωB97M-V": 11.04, "PBE0-D3(BJ)": 10.94, "r²SCAN-D4": 10.86, "B2GP-PLYP-D3(BJ)": 11.18}, {"member": "e⁻ + Mo(iPrCp)2 → Mo(iPrCp)⁺ (rearranged) + iPrCp + 2 e⁻ (X = iPrCp, isopropylcyclopentadienyl)", "note": "Mo(iPrCp)⁺ has 1 new Mo–C contact at a bonding distance (2.53 Å). So this value isn't comparable with an intact ion's.", "ωB97M-V": 11.02, "PBE0-D3(BJ)": 10.9, "r²SCAN-D4": 10.83, "B2GP-PLYP-D3(BJ)": 11.16}, {"member": "e⁻ + Mo(allyl)2 → Mo(allyl)⁺ + allyl + 2 e⁻ (X = allyl, allyl)", "note": "CCSD(T) is unsure, since its triples move it by 0.65 eV for this value. The quintet of Mo(allyl)2 lies too close to its triplet to be sure of its spin.", "ωB97M-V": 9.09, "PBE0-D3(BJ)": 9.14, "r²SCAN-D4": 9.12, "B2GP-PLYP-D3(BJ)": 9.42, "CCSD(T)": 9.35}, {"member": "e⁻ + MoH2 → MoH⁺ + H + 2 e⁻ (X = H)", "ωB97M-V": 9.92, "PBE0-D3(BJ)": 10.02, "r²SCAN-D4": 10.29, "B2GP-PLYP-D3(BJ)": 9.9, "CCSD(T)": 10.03}, {"member": "e⁻ + MoMe2 → MoMe⁺ + CH3 + 2 e⁻ (X = Me)", "ωB97M-V": 9.51, "PBE0-D3(BJ)": 9.63, "r²SCAN-D4": 9.75, "B2GP-PLYP-D3(BJ)": 9.57, "CCSD(T)": 9.66}, {"member": "e⁻ + MoF2 → MoF⁺ + F + 2 e⁻ (X = F)", "ωB97M-V": 13.12, "PBE0-D3(BJ)": 13.16, "r²SCAN-D4": 13.51, "B2GP-PLYP-D3(BJ)": 13.18, "CCSD(T)": 13.27}, {"member": "e⁻ + MoCl2 → MoCl⁺ + Cl + 2 e⁻ (X = Cl)", "ωB97M-V": 11.93, "PBE0-D3(BJ)": 12.03, "r²SCAN-D4": 12.27, "B2GP-PLYP-D3(BJ)": 11.99, "CCSD(T)": 12.06}, {"member": "e⁻ + MoBr2 → MoBr⁺ + Br + 2 e⁻ (X = Br)", "ωB97M-V": 11.17, "PBE0-D3(BJ)": 11.37, "r²SCAN-D4": 11.6, "B2GP-PLYP-D3(BJ)": 11.34, "CCSD(T)": 11.38}, {"member": "e⁻ + MoI2 → MoI⁺ + I + 2 e⁻ (X = I)", "note": "The spin–orbit shift, which is only rough for a transition metal's ions, is 0.47 eV for this value.", "ωB97M-V": 10.31, "PBE0-D3(BJ)": 10.41, "r²SCAN-D4": 10.45, "B2GP-PLYP-D3(BJ)": 10.42, "CCSD(T)": 10.32}, {"member": "e⁻ + Mo(NH2)2 → Mo(NH2)⁺ + NH2 + 2 e⁻ (X = NH2, amido)", "ωB97M-V": 10.34, "PBE0-D3(BJ)": 10.3, "r²SCAN-D4": 10.26, "B2GP-PLYP-D3(BJ)": 10.39, "CCSD(T)": 10.4}, {"member": "e⁻ + Mo(NMe2)2 → Mo(NMe2)⁺ + NMe2 + 2 e⁻ (X = NMe2, dimethylamido)", "ωB97M-V": 9.25, "PBE0-D3(BJ)": 9.18, "r²SCAN-D4": 9.09, "B2GP-PLYP-D3(BJ)": 9.46, "CCSD(T)": 9.43}, {"member": "e⁻ + Mo(OH)2 → Mo(OH)⁺ + OH + 2 e⁻ (X = OH, hydroxo)", "ωB97M-V": 11.66, "PBE0-D3(BJ)": 11.73, "r²SCAN-D4": 11.95, "B2GP-PLYP-D3(BJ)": 11.79, "CCSD(T)": 11.91}, {"member": "e⁻ + Mo(O2CH)2 → Mo(O2CH)⁺ + O2CH + 2 e⁻ (X = O2CH, formato)", "ωB97M-V": 12.21, "PBE0-D3(BJ)": 12.04, "r²SCAN-D4": 11.95, "B2GP-PLYP-D3(BJ)": 12.38, "CCSD(T)": 12.42}, {"member": "e⁻ + Mo(acac)2 → Mo(acac)⁺ + acac + 2 e⁻ (X = acac, acetylacetonato)", "ωB97M-V": 10.79, "PBE0-D3(BJ)": 10.76, "r²SCAN-D4": 10.78, "B2GP-PLYP-D3(BJ)": 11.0}, {"member": "e⁻ + Mo(Me-amd)2 → Mo(Me-amd)⁺ + Me-amd + 2 e⁻ (X = Me-amd, N,N'-dimethylacetamidinato)", "ωB97M-V": 10.01, "PBE0-D3(BJ)": 9.9, "r²SCAN-D4": 9.8, "B2GP-PLYP-D3(BJ)": 10.18}, {"member": "e⁻ + Mo(dmae)2 → Mo(dmae)⁺ + dmae + 2 e⁻ (X = dmae, 2-dimethylaminoethoxo)", "note": "The triplet of Mo(dmae)2 lies too close to its quintet to be sure of its spin.", "ωB97M-V": 10.44, "PBE0-D3(BJ)": 10.19, "r²SCAN-D4": 10.02, "B2GP-PLYP-D3(BJ)": 10.62}], "agreement": {"margin": 0.05, "all methods": {"on_each_member's_sign": {"agree": 18, "disagree": 0}, "on_each_pair's_order": {"agree": 138, "disagree": 6, "too_close_to_tell": 9}}, "PBE0-D3(BJ) against ωB97M-V": {"on_each_member's_sign": {"agree": 18, "disagree": 0}, "on_each_pair's_order": {"agree": 143, "disagree": 3, "too_close_to_tell": 7}, "mean_difference": -0.0167, "mean_absolute_difference_as_percent_of_the_mean_size": 1.0, "mean_absolute_difference_in_changes_between_members_as_percent_of_their_mean_size": 11.4}, "r²SCAN-D4 against ωB97M-V": {"on_each_member's_sign": {"agree": 18, "disagree": 0}, "on_each_pair's_order": {"agree": 138, "disagree": 5, "too_close_to_tell": 10}, "mean_difference": 0.0233, "mean_absolute_difference_as_percent_of_the_mean_size": 2.1, "mean_absolute_difference_in_changes_between_members_as_percent_of_their_mean_size": 25.2}, "B2GP-PLYP-D3(BJ) against ωB97M-V": {"on_each_member's_sign": {"agree": 18, "disagree": 0}, "on_each_pair's_order": {"agree": 147, "disagree": 0, "too_close_to_tell": 6}, "mean_difference": 0.137, "mean_absolute_difference_as_percent_of_the_mean_size": 1.3, "mean_absolute_difference_in_changes_between_members_as_percent_of_their_mean_size": 7.2}, "CCSD(T) against ωB97M-V": {"on_each_member's_sign": {"agree": 11, "disagree": 0}, "on_each_pair's_order": {"agree": 54, "disagree": 0, "too_close_to_tell": 1}, "mean_difference": 0.156, "mean_absolute_difference_as_percent_of_the_mean_size": 1.5, "mean_absolute_difference_in_changes_between_members_as_percent_of_their_mean_size": 5.7}}}, {"quantity": "the threshold at 0 K of dissociative attachment, with the electron on what remains, in eV", "methods_and_checks": ["A threshold is the least energy that an electron has to bring for the parts at rest, with no barrier or resonance calculated, and a negative one means that the step gives out energy. Single points in PySCF, in a triple-zeta basis with diffuse functions (quadruple zeta for CCSD(T)), on ωB97X-D3(BJ) structures, with a shared spin–orbit shift and, unless the value is vertical, zero-point energy. A member may never have been made. Each ion has the lowest form that any start reached. Other isomers weren't searched for, and may lie lower. Thresholds of attachment aren't checked against measurements."], "members": [{"member": "e⁻ + MoCp2 → MoCp⁻ + Cp (X = Cp)", "ωB97M-V": 4.49, "PBE0-D3(BJ)": 4.34, "r²SCAN-D4": 4.07, "B2GP-PLYP-D3(BJ)": 4.75}, {"member": "e⁻ + Mo(MeCp)2 → Mo(MeCp)⁻ + MeCp (X = MeCp, methylcyclopentadienyl)", "ωB97M-V": 4.56, "PBE0-D3(BJ)": 4.41, "r²SCAN-D4": 4.12, "B2GP-PLYP-D3(BJ)": 4.85}, {"member": "e⁻ + Mo(EtCp)2 → Mo(EtCp)⁻ + EtCp (X = EtCp, ethylcyclopentadienyl)", "ωB97M-V": 4.59, "PBE0-D3(BJ)": 4.43, "r²SCAN-D4": 4.12, "B2GP-PLYP-D3(BJ)": 4.87}, {"member": "e⁻ + Mo(iPrCp)2 → Mo(iPrCp)⁻ + iPrCp (X = iPrCp, isopropylcyclopentadienyl)", "ωB97M-V": 4.62, "PBE0-D3(BJ)": 4.45, "r²SCAN-D4": 4.14, "B2GP-PLYP-D3(BJ)": 4.89}, {"member": "e⁻ + Mo(allyl)2 → Mo(allyl)⁻ + allyl (X = allyl, allyl)", "note": "The quintet of Mo(allyl)2 lies too close to its triplet to be sure of its spin. The triplet of Mo(allyl)⁻ lies too close to its quintet to be sure of its spin.", "ωB97M-V": 2.59, "PBE0-D3(BJ)": 2.47, "r²SCAN-D4": 2.37, "B2GP-PLYP-D3(BJ)": 2.78, "CCSD(T)": 2.57}, {"member": "e⁻ + MoH2 → MoH⁻ + H (X = H)", "note": "The methods disagree on the spin of MoH⁻: the septet is lower in PBE0-D3(BJ) and r²SCAN-D4, by up to 0.05 eV. The relaxed MoH⁻ is taken as the quintet in every method. In the reference determinant of CCSD(T), MoH⁻ is a mixture of spins (⟨S²⟩ is 6.57, against 6.00 for a pure quintet), which makes CCSD(T) and B2GP-PLYP-D3(BJ) less sure.", "ωB97M-V": 1.91, "PBE0-D3(BJ)": 1.95, "r²SCAN-D4": 2.01, "B2GP-PLYP-D3(BJ)": 1.93, "CCSD(T)": 1.81}, {"member": "e⁻ + MoMe2 → MoMe⁻ + CH3 (X = Me)", "note": "In the reference determinant of B2GP-PLYP-D3(BJ), MoMe⁻ is a mixture of spins (⟨S²⟩ is 6.60, against 6.00 for a pure quintet), which makes B2GP-PLYP-D3(BJ) less sure.", "ωB97M-V": 1.77, "PBE0-D3(BJ)": 1.93, "r²SCAN-D4": 1.85, "B2GP-PLYP-D3(BJ)": 1.87, "CCSD(T)": 1.67}, {"member": "e⁻ + MoF2 → MoF⁻ + F (X = F)", "note": "The methods disagree on the spin of MoF⁻: the septet is lower in r²SCAN-D4, by up to 0.07 eV. The relaxed MoF⁻ is taken as the quintet in every method.", "ωB97M-V": 4.38, "PBE0-D3(BJ)": 4.47, "r²SCAN-D4": 4.63, "B2GP-PLYP-D3(BJ)": 4.48, "CCSD(T)": 4.31}, {"member": "e⁻ + MoCl2 → MoCl⁻ + Cl (X = Cl)", "note": "The quintet of MoCl⁻ lies too close to its septet to be sure of its spin.", "ωB97M-V": 2.82, "PBE0-D3(BJ)": 2.76, "r²SCAN-D4": 2.79, "B2GP-PLYP-D3(BJ)": 2.88, "CCSD(T)": 2.69}, {"member": "e⁻ + MoBr2 → MoBr⁻ + Br (X = Br)", "ωB97M-V": 1.98, "PBE0-D3(BJ)": 2.02, "r²SCAN-D4": 2.06, "B2GP-PLYP-D3(BJ)": 2.16, "CCSD(T)": 1.92}, {"member": "e⁻ + MoI2 → MoI⁻ + I (X = I)", "ωB97M-V": 1.07, "PBE0-D3(BJ)": 1.17, "r²SCAN-D4": 1.17, "B2GP-PLYP-D3(BJ)": 1.34, "CCSD(T)": 1.05}, {"member": "e⁻ + Mo(NH2)2 → Mo(NH2)⁻ + NH2 (X = NH2, amido)", "ωB97M-V": 2.99, "PBE0-D3(BJ)": 3.13, "r²SCAN-D4": 3.08, "B2GP-PLYP-D3(BJ)": 3.15, "CCSD(T)": 3.0}, {"member": "e⁻ + Mo(NMe2)2 → Mo(NMe2)⁻ + NMe2 (X = NMe2, dimethylamido)", "note": "In the reference determinant of B2GP-PLYP-D3(BJ), Mo(NMe2)⁻ is a mixture of spins (⟨S²⟩ is 6.49, against 6.00 for a pure quintet), which makes B2GP-PLYP-D3(BJ) less sure.", "ωB97M-V": 2.46, "PBE0-D3(BJ)": 2.68, "r²SCAN-D4": 2.63, "B2GP-PLYP-D3(BJ)": 2.81, "CCSD(T)": 2.66}, {"member": "e⁻ + Mo(OH)2 → Mo(OH)⁻ + OH (X = OH, hydroxo)", "ωB97M-V": 3.53, "PBE0-D3(BJ)": 3.65, "r²SCAN-D4": 3.7, "B2GP-PLYP-D3(BJ)": 3.69, "CCSD(T)": 3.53}, {"member": "e⁻ + Mo(O2CH)2 → Mo(O2CH)⁻ + O2CH (X = O2CH, formato)", "note": "The quintet of Mo(O2CH)⁻ lies too close to its septet to be sure of its spin.", "ωB97M-V": 4.52, "PBE0-D3(BJ)": 4.24, "r²SCAN-D4": 4.06, "B2GP-PLYP-D3(BJ)": 4.71, "CCSD(T)": 4.59}, {"member": "e⁻ + Mo(acac)2 → Mo(acac)⁻ + acac (X = acac, acetylacetonato)", "note": "The methods disagree on the spin of Mo(acac)⁻: the septet is lower in ωB97M-V, by up to 0.02 eV. The relaxed Mo(acac)⁻ is taken as the quintet in every method. The triplet of Mo(acac)⁻ lies too close to its quintet to be sure of its spin. Its own record has more doubts.", "ωB97M-V": 4.78, "PBE0-D3(BJ)": 4.56, "r²SCAN-D4": 4.47, "B2GP-PLYP-D3(BJ)": 5.03}, {"member": "e⁻ + Mo(Me-amd)2 → Mo(Me-amd)⁻ + Me-amd (X = Me-amd, N,N'-dimethylacetamidinato)", "note": "The quintet of Mo(Me-amd)⁻ lies too close to its septet to be sure of its spin.", "ωB97M-V": 4.38, "PBE0-D3(BJ)": 4.27, "r²SCAN-D4": 4.0, "B2GP-PLYP-D3(BJ)": 4.68}, {"member": "e⁻ + Mo(dmae)2 → Mo(dmae)⁻ (rearranged) + dmae (X = dmae, 2-dimethylaminoethoxo)", "note": "Mo(dmae)⁻ has 1 stretched or broken Mo–N bond (4.62 Å). So this value isn't comparable with an intact ion's. The methods disagree on the spin of Mo(dmae)⁻: the septet is lower in PBE0-D3(BJ) and r²SCAN-D4, by up to 0.11 eV. The relaxed Mo(dmae)⁻ is taken as the quintet in every method. The triplet of Mo(dmae)2 lies too close to its quintet to be sure of its spin.", "ωB97M-V": 4.65, "PBE0-D3(BJ)": 4.63, "r²SCAN-D4": 4.4, "B2GP-PLYP-D3(BJ)": 5.09}], "agreement": {"margin": 0.05, "all methods": {"on_each_member's_sign": {"agree": 18, "disagree": 0}, "on_each_pair's_order": {"agree": 131, "disagree": 10, "too_close_to_tell": 12}}, "PBE0-D3(BJ) against ωB97M-V": {"on_each_member's_sign": {"agree": 18, "disagree": 0}, "on_each_pair's_order": {"agree": 137, "disagree": 5, "too_close_to_tell": 11}, "mean_difference": -0.0294, "mean_absolute_difference_as_percent_of_the_mean_size": 3.8, "mean_absolute_difference_in_changes_between_members_as_percent_of_their_mean_size": 12.3}, "r²SCAN-D4 against ωB97M-V": {"on_each_member's_sign": {"agree": 18, "disagree": 0}, "on_each_pair's_order": {"agree": 135, "disagree": 8, "too_close_to_tell": 10}, "mean_difference": -0.134, "mean_absolute_difference_as_percent_of_the_mean_size": 7.2, "mean_absolute_difference_in_changes_between_members_as_percent_of_their_mean_size": 21.9}, "B2GP-PLYP-D3(BJ) against ωB97M-V": {"on_each_member's_sign": {"agree": 18, "disagree": 0}, "on_each_pair's_order": {"agree": 143, "disagree": 1, "too_close_to_tell": 9}, "mean_difference": 0.215, "mean_absolute_difference_as_percent_of_the_mean_size": 6.2, "mean_absolute_difference_in_changes_between_members_as_percent_of_their_mean_size": 8.7}, "CCSD(T) against ωB97M-V": {"on_each_member's_sign": {"agree": 11, "disagree": 0}, "on_each_pair's_order": {"agree": 53, "disagree": 1, "too_close_to_tell": 1}, "mean_difference": -0.02, "mean_absolute_difference_as_percent_of_the_mean_size": 2.6, "mean_absolute_difference_in_changes_between_members_as_percent_of_their_mean_size": 8.1}}}]}